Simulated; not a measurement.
{"material": "amorphous SiO₂/largely crystalline HfO₂ with an oxide layer of 75% Sn and 25% Mg", "family": "dipole layers between amorphous silica and largely crystalline hafnia", "design": {"dopant": "Sn", "codopant": "Mg", "share": 25}, "added_cations_1e14_per_cm2": {"Mg": 1.81, "Sn": 5.44}, "method": "Learned potentials made this structure. NEP89 quenched the two films, and PET-MAD relaxed them, and then, with every mass set to 25 u, melted the middle of the stack at 5000 K, held it at 3200 K for 4.5 ps, cooled it to 1400 K in 9 ps and then to 100 K, and relaxed it. r²SCAN at 500 eV (PAW, Γ point, dipole correction) then relaxed it for up to 12 steps, towards 0.12 eV/Å. Atoms tagged 0 stayed where the potentials put them, and those tagged 2 moved as one body. The undoped stacks' and crystalline oxides' values were calculated beforehand in the DFT code, with the same PAW files. A threshold shift is the vacuum step of a blank, which is the same stack with a layer of HfO₂, less this stack's.", "check_against_measurements": "This method missed its check: for six elements, differences between mean shifts were 0.32 V off, where 0.25 was allowed and predicting no change gives 0.44. That supports a large change's direction, and not its size. The other quantities are unchecked. No measured shift was compared for Sn.", "limits": "There is no silicon channel, gate metal or fixed charge, and the layer was put at the interface by hand. The potentials have no explicit long-range electrostatics. PET-MAD's energies favour large dipoles more than r²SCAN's do, so it probably exaggerates differences between layers. The slab's free faces can set its gap. The melt's height is fixed by an assumed volume for each oxide, which the added thickness mostly repeats.", "note": "This is one small glass. Its step scatters from glass to glass by 0.6 to 1.2 V, depending on the layer, so only the mean of many is a prediction. A state's shares are as the DFT code divides it among the atoms, and another division would give other shares.", "zero_of_the_shifts": "The blank only adds HfO₂ to HfO₂, which should shift nothing, yet its vacuum step lies 0.26 ± 0.05 V from that of the stack with no layer, for an unknown cause. So the zero of these shifts is unsure by about that much, and those from the blank were mostly more negative than the measured ones. This layer's mean shift is negative from the blank and positive from the stack with no layer, so the calculation doesn't show which way it moves a threshold.", "threshold_shift_of_all_cells_V": {"mean": -0.098, "standard_error": 0.077, "cells": 116, "mean_from_the_stack_with_no_layer": 0.179}, "r2SCAN": {"vacuum_step_hafnia_less_silica_eV": -1.668, "slab_gap_eV": 3.148, "highest_filled_state_shares": {"O": 0.96, "Si": 0.02, "Hf": 0.0, "Sn": 0.02, "Mg": 0.0}, "lowest_empty_state_shares": {"O": 0.57, "Si": 0.06, "Hf": 0.03, "Sn": 0.33, "Mg": 0.01}, "threshold_shift_V": 0.33, "largest_force_left_eV_per_angstrom": 0.077, "dopants": {"Mg": {"effective_coordination_number": 4.29, "oxygen_bond_angstrom": 2.07, "share_of_its_oxygens_on_Si": 1.0, "share_of_its_oxygens_on_Hf": 0.2}, "Sn": {"effective_coordination_number": 4.82, "oxygen_bond_angstrom": 2.017, "share_of_its_oxygens_on_Si": 0.67, "share_of_its_oxygens_on_Hf": 0.33}}, "Si_O_Si_bridges": 33, "oxygens_on_one_Si": 30, "O_O_bonds": 0}, "structure_from_the_learned_potentials": {"cell_angstrom": [10.5, 10.5, 30.0], "elements": "O Si O O O O Si O O O Si O O O Si O O Si O Si O Si O O O Si O Si Si O Si Si O O O O Si O O O O O Si O O O O O Si Si Si Si O O O O O O O O Si O O Si Si Si O O Si O Si O Hf O O O Hf Hf Hf O O O Hf Hf O O O Hf Hf O O Hf O O O O Hf O O Hf Hf Hf O O O O O O Hf O Hf O O O O O Hf O Hf Hf O Hf O Hf O O O O O O Hf O Hf O O O O O Hf Hf O O O O O O O Sn O Sn Sn O O O O O O Sn O O Sn O O Sn Mg Mg", "tags": "1010111101100101101110101000101111011100001000010010101001000001011011002222222111221221121211111221122211222111212121212121212122112212121112111111111111111111111111", "positions_angstrom": [[6.626, 1.349, 15.365], [9.276, 6.598, 9.21], [2.657, 0.251, 11.613], [2.996, 5.014, 5.493], [6.972, 2.247, 11.421], [6.388, 7.596, 11.725], [1.565, 3.186, 14.821], [0.203, 10.295, 12.973], [1.563, 6.036, 7.224], [8.649, 6.401, 10.72], [9.273, 10.167, 12.373], [9.256, 2.443, 7.778], [2.486, 1.594, 9.217], [6.84, 8.6, 16.827], [8.118, 1.306, 7.666], [8.972, 0.409, 10.932], [4.05, 8.693, 12.884], [5.619, 5.34, 8.764], [4.333, 2.288, 11.02], [2.896, 1.605, 10.742], [5.47, 3.45, 13.244], [3.418, 9.474, 7.747], [8.159, 0.515, 13.273], [8.483, 7.932, 8.692], [8.844, 10.401, 15.731], [4.455, 5.193, 6.196], [5.246, 6.572, 5.834], [1.819, 4.564, 6.56], [7.584, 0.213, 14.766], [4.248, 5.209, 7.854], [9.806, 6.895, 17.418], [1.344, 3.965, 10.487], [2.834, 2.37, 14.114], [0.675, 5.023, 11.48], [0.328, 7.123, 9.156], [1.453, 7.784, 11.923], [6.762, 9.478, 18.135], [2.794, 4.546, 10.04], [0.644, 3.569, 9.065], [4.739, 2.2, 7.91], [10.146, 8.079, 6.782], [4.772, 8.794, 7.171], [7.973, 7.216, 11.978], [6.522, 4.073, 8.245], [7.016, 1.912, 6.632], [3.622, 9.763, 9.35], [6.17, 6.789, 8.292], [6.35, 10.261, 10.895], [5.922, 2.996, 7.154], [5.887, 7.631, 6.918], [7.459, 0.909, 10.61], [8.675, 8.676, 7.266], [10.458, 5.41, 17.631], [8.685, 10.321, 7.315], [1.678, 2.568, 11.377], [0.257, 4.085, 6.457], [2.465, 3.141, 7.082], [7.789, 6.38, 13.378], [2.119, 8.528, 7.6], [7.323, 1.287, 9.081], [10.026, 3.853, 7.911], [3.101, 0.407, 7.014], [5.366, 3.873, 5.894], [3.939, 7.803, 14.37], [0.922, 7.451, 7.663], [5.525, 2.261, 12.113], [5.318, 5.21, 10.345], [9.201, 5.213, 8.311], [3.767, 5.662, 10.682], [3.547, 7.13, 10.096], [3.167, 1.871, 7.762], [7.318, 8.254, 6.428], [9.645, 2.396, 22.977], [8.29, 9.4, 24.438], [3.04, 5.896, 24.448], [8.29, 5.895, 24.439], [9.658, 5.895, 22.971], [6.989, 4.143, 24.077], [9.658, 9.397, 22.969], [9.709, 6.094, 20.836], [1.244, 9.826, 20.282], [3.935, 1.135, 16.34], [1.743, 7.646, 24.078], [6.995, 7.646, 24.069], [2.553, 7.018, 14.438], [8.232, 0.66, 22.488], [5.84, 2.398, 24.506], [8.23, 7.41, 20.336], [4.913, 7.524, 19.884], [2.982, 4.138, 22.497], [6.931, 5.566, 16.134], [1.736, 0.648, 24.085], [5.304, 10.29, 18.295], [4.528, 9.459, 20.86], [1.632, 10.067, 16.448], [4.554, 3.605, 16.147], [7.377, 7.267, 15.336], [0.588, 2.396, 24.507], [5.511, 4.144, 22.693], [4.763, 0.773, 20.106], [3.434, 9.816, 17.134], [4.406, 5.896, 22.975], [0.262, 4.144, 22.694], [5.85, 5.901, 24.497], [0.109, 1.266, 18.008], [1.664, 3.237, 16.441], [2.994, 7.648, 22.493], [5.51, 0.65, 22.693], [4.394, 2.397, 22.984], [9.805, 1.772, 20.713], [0.979, 1.179, 19.708], [3.677, 4.299, 18.493], [5.851, 9.395, 24.499], [6.669, 8.578, 19.555], [5.521, 7.648, 22.681], [1.221, 4.574, 14.143], [6.989, 0.649, 24.076], [6.766, 6.043, 20.568], [4.405, 9.398, 22.977], [1.505, 7.978, 19.688], [3.032, 2.399, 24.466], [3.032, 4.366, 20.375], [8.233, 4.137, 22.489], [7.01, 4.021, 20.449], [0.599, 5.9, 24.502], [3.054, 1.109, 18.855], [3.039, 9.399, 24.449], [4.188, 2.595, 20.844], [0.262, 0.65, 22.694], [2.981, 0.66, 22.498], [3.191, 2.7, 17.457], [9.293, 7.258, 15.945], [1.737, 4.143, 24.084], [8.282, 2.398, 24.457], [3.206, 8.385, 18.804], [0.273, 7.647, 22.684], [6.801, 9.265, 14.364], [8.245, 7.648, 22.484], [5.523, 5.001, 17.339], [10.457, 4.752, 19.457], [9.104, 9.29, 20.818], [0.598, 9.393, 24.5], [6.621, 1.678, 20.38], [5.073, 6.716, 18.161], [8.73, 3.865, 19.676], [4.24, 5.9, 20.873], [5.288, 6.902, 14.427], [4.842, 2.113, 14.795], [5.213, 0.923, 13.078], [8.282, 0.556, 20.334], [2.855, 8.783, 10.982], [4.053, 8.85, 15.596], [8.759, 8.615, 12.256], [1.399, 3.259, 19.729], [3.684, 5.602, 12.305], [0.397, 7.924, 18.116], [0.396, 1.997, 14.643], [1.728, 6.049, 12.899], [8.571, 6.94, 18.47], [1.678, 5.906, 20.046], [5.911, 9.386, 12.561], [7.972, 0.001, 18.448], [6.246, 3.86, 18.695], [0.069, 0.666, 16.134], [1.467, 1.162, 13.008], [5.693, 5.561, 13.042]]}, "structure_after_r2SCAN": {"cell_angstrom": [10.5, 10.5, 30.0], "elements": "O Si O O O O Si O O O Si O O O Si O O Si O Si O Si O O O Si O Si Si O Si Si O O O O Si O O O O O Si O O O O O Si Si Si Si O O O O O O O O Si O O Si Si Si O O Si O Si O Hf O O O Hf Hf Hf O O O Hf Hf O O O Hf Hf O O Hf O O O O Hf O O Hf Hf Hf O O O O O O Hf O Hf O O O O O Hf O Hf Hf O Hf O Hf O O O O O O Hf O Hf O O O O O Hf Hf O O O O O O O Sn O Sn Sn O O O O O O Sn O O Sn O O Sn Mg Mg", "tags": "1010111101100101101110101000101111011100001000010010101001000001011011002222222111221221121211111221122211222111212121212121212122112212121112111111111111111111111111", "positions_angstrom": [[6.593, 1.35, 15.331], [9.276, 6.598, 9.21], [2.635, 0.254, 11.599], [2.996, 5.014, 5.493], [6.968, 2.234, 11.424], [6.363, 7.591, 11.711], [1.516, 3.178, 14.777], [0.19, 10.256, 12.981], [1.563, 6.036, 7.224], [8.633, 6.397, 10.714], [9.261, 10.147, 12.37], [9.256, 2.443, 7.778], [2.486, 1.594, 9.217], [6.76, 8.632, 16.811], [8.118, 1.306, 7.666], [8.977, 0.404, 10.932], [4.039, 8.697, 12.854], [5.619, 5.34, 8.764], [4.324, 2.291, 11.011], [2.884, 1.614, 10.743], [5.452, 3.442, 13.236], [3.418, 9.474, 7.747], [8.148, 0.496, 13.265], [8.483, 7.932, 8.692], [8.802, 10.386, 15.728], [4.455, 5.193, 6.196], [5.246, 6.572, 5.834], [1.819, 4.564, 6.56], [7.554, 0.207, 14.752], [4.248, 5.209, 7.854], [9.774, 6.893, 17.357], [1.337, 3.972, 10.484], [2.788, 2.349, 14.094], [0.652, 5.03, 11.467], [0.328, 7.123, 9.156], [1.434, 7.789, 11.876], [6.654, 9.53, 18.107], [2.786, 4.55, 10.038], [0.644, 3.569, 9.065], [4.739, 2.2, 7.91], [10.146, 8.079, 6.782], [4.772, 8.794, 7.171], [7.943, 7.204, 11.969], [6.522, 4.073, 8.245], [7.016, 1.912, 6.632], [3.622, 9.763, 9.35], [6.17, 6.789, 8.292], [6.358, 10.252, 10.881], [5.922, 2.996, 7.154], [5.887, 7.631, 6.918], [7.463, 0.902, 10.608], [8.675, 8.676, 7.266], [10.269, 5.356, 17.628], [8.685, 10.321, 7.315], [1.668, 2.578, 11.37], [0.257, 4.085, 6.457], [2.465, 3.141, 7.082], [7.738, 6.375, 13.371], [2.119, 8.528, 7.6], [7.323, 1.287, 9.081], [10.026, 3.853, 7.911], [3.101, 0.407, 7.014], [5.366, 3.873, 5.894], [3.898, 7.819, 14.339], [0.922, 7.451, 7.663], [5.515, 2.255, 12.1], [5.309, 5.207, 10.343], [9.201, 5.213, 8.311], [3.761, 5.664, 10.677], [3.556, 7.138, 10.102], [3.167, 1.871, 7.762], [7.318, 8.254, 6.428], [9.411, 2.412, 22.948], [8.056, 9.415, 24.409], [2.806, 5.911, 24.419], [8.056, 5.911, 24.41], [9.424, 5.91, 22.942], [6.754, 4.159, 24.048], [9.424, 9.412, 22.94], [9.484, 6.066, 20.836], [1.055, 9.79, 20.176], [3.916, 1.132, 16.316], [1.509, 7.661, 24.048], [6.761, 7.662, 24.04], [2.503, 7.05, 14.402], [7.998, 0.675, 22.458], [5.606, 2.413, 24.476], [8.101, 7.461, 20.315], [4.837, 7.517, 19.874], [2.748, 4.154, 22.467], [6.857, 5.595, 16.18], [1.501, 0.663, 24.056], [5.195, 10.334, 18.279], [4.381, 9.464, 20.834], [1.58, 10.132, 16.383], [4.476, 3.609, 16.099], [7.308, 7.274, 15.335], [0.354, 2.412, 24.478], [5.277, 4.159, 22.664], [4.606, 0.783, 20.092], [3.361, 9.818, 17.1], [4.172, 5.912, 22.946], [0.028, 4.159, 22.665], [5.616, 5.917, 24.468], [-0.009, 1.302, 17.964], [1.59, 3.196, 16.402], [2.76, 7.664, 22.464], [5.276, 0.666, 22.664], [4.159, 2.413, 22.955], [9.651, 1.793, 20.666], [0.835, 1.172, 19.67], [3.5, 4.313, 18.448], [5.617, 9.41, 24.47], [6.553, 8.617, 19.512], [5.286, 7.663, 22.652], [1.219, 4.588, 14.128], [6.754, 0.664, 24.047], [6.573, 6.112, 20.486], [4.171, 9.413, 22.948], [1.434, 7.961, 19.575], [2.797, 2.414, 24.436], [2.843, 4.381, 20.33], [7.998, 4.152, 22.46], [6.79, 4.06, 20.432], [0.364, 5.915, 24.472], [2.912, 1.116, 18.816], [2.805, 9.414, 24.42], [3.994, 2.611, 20.812], [0.028, 0.666, 22.665], [2.746, 0.675, 22.469], [3.125, 2.69, 17.41], [9.222, 7.233, 15.892], [1.503, 4.159, 24.055], [8.048, 2.413, 24.427], [3.14, 8.415, 18.756], [0.038, 7.662, 22.655], [6.768, 9.264, 14.349], [8.011, 7.664, 22.454], [5.381, 5.029, 17.3], [10.254, 4.731, 19.466], [8.911, 9.335, 20.806], [0.364, 9.409, 24.471], [6.445, 1.709, 20.366], [4.949, 6.732, 18.136], [8.502, 3.876, 19.675], [4.039, 5.922, 20.838], [5.232, 6.896, 14.421], [4.807, 2.101, 14.768], [5.184, 0.918, 13.057], [8.121, 0.61, 20.299], [2.85, 8.785, 10.968], [3.994, 8.872, 15.558], [8.728, 8.604, 12.248], [1.206, 3.266, 19.762], [3.663, 5.597, 12.298], [0.479, 7.868, 17.911], [0.333, 2.012, 14.576], [1.707, 6.063, 12.87], [8.607, 7.121, 18.468], [1.463, 5.913, 20.008], [5.905, 9.381, 12.539], [7.848, 0.069, 18.418], [6.05, 3.873, 18.67], [0.005, 0.711, 16.092], [1.442, 1.14, 12.994], [5.665, 5.55, 13.04]]}, "run_times": ["melt and quench of 2 cells with the learned potential PET-MAD, 64 runs (166 atoms): 2,126 to 6,181 s each on 4 vCPUs (AMD EPYC, Intel Xeon).", "r²SCAN relaxation, 127 runs (166 atoms): 137 to 1,280 s each on 16 vCPUs (AMD EPYC, Intel Xeon).", "HSE06 single point, 4 runs (166 atoms): 487 to 764 s each on 16 vCPUs (AMD EPYC, Intel Xeon)."]}